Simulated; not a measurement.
{"formula": "Mn4RhS8", "space_group": "C2/m", "property": "plasma frequency and Fermi velocity", "method": {"name": "r²SCAN", "program": "The DFT code and BoltzTraP2 26.3.1", "known_error": "In our tests on 28 metals, its plasma frequencies missed the measured ones by 13% in the median and were mostly too high, most of all in the magnets Fe and FeSn, at 1.7 and 2.6 times the measured."}, "notes": ["BoltzTraP2 interpolated the bands from 638 irreducible k-points. The sums over the Fermi surface are at 300 K, without spin–orbit coupling, averaged over magnetic domains. The plasma frequency is Drude's, unscreened. All electrons are taken to have one mean free path λ, which isn't calculated. Correlations that make electrons heavier are left out.", "These are the figures of the magnetic order that is given, and can change much with that order.", "The remaining notes are on the crystal's structure and ground state.", "r²SCAN can give a metal moments that are too large, or that the real one lacks, and can choose the wrong order."], "caution": "Some of these results are doubtful; see the notes after them.", "values": {"plasma_frequency_eV": 0.49, "rms_fermi_velocity_1e5_m_per_s": 1.42, "resistivity_times_mean_free_path_1e-16_ohm_m2": 305, "lowest_plasma_frequency_eV": 0.41, "highest_plasma_frequency_eV": 0.57, "resistivity_times_mean_free_path_along_best_axis_1e-16_ohm_m2": 234, "resistivity_times_mean_free_path_along_worst_axis_1e-16_ohm_m2": 404}, "structure": {"cell": {"a": 11.089, "b": 6.833, "c": 7.898, "beta": 130.35}, "sites": [["Mn", "4g", 0, 0.2768, 0], ["Mn", "4i", 0.2747, 0, 0.5166], ["Rh", "2c", 0, 0, 0.5], ["S", "4i", 0.004, 0, 0.8081], ["S", "4i", 0.4604, 0, 0.1851], ["S", "8j", 0.2085, 0.2357, 0.666]], "relaxed_in": "r²SCAN", "starting_structure": "a calculated one from the Alexandria database"}, "ground_state": {"method": "r²SCAN", "program": "dft", "energy_above_hull_meV_per_atom": 44, "magnetic_order": "antiferromagnetic"}, "notes_on_the_results": {"notes": ["The plasma frequency is 0.57 eV along b, 0.49 at 14° from the normal to the bc plane and 0.41 at 14° from c, with a root mean square of 0.49. On their own k-mesh, these sums have 0.081 states per eV and atom at the Fermi level.", "The resistivity times λ is 234 × 10⁻¹⁶ Ω m² along b, 322 at 12° from the normal to the bc plane and 404 at 12° from c, with a harmonic mean of 305.", "In this method it has few carriers, whose number rests on a slight overlap of the bands, so these figures are only rough.", "The remaining notes are on the crystal's structure and ground state.", "In its magnetic order, a distortion strains the crystal by up to 0.3% and shifts atoms by up to 0.03 Å, which is averaged out in the structure that is given.", "The ground state's bands, in r²SCAN, touch or overlap only slightly, and that functional can close a real gap."]}, "run_times": {"this_property": ["r²SCAN single point with band energies, 6 runs (26 atoms, 216 k-points, spin-polarised): from 1.8 min (bands at 86 k-points) to 3.6 min (bands at 320 k-points) on 16 vCPUs (AMD EPYC), summing to 16 min.", "BoltzTraP2, band interpolation and Boltzmann transport, 3 runs (26 atoms, 14 bands): from 3 s (86 irreducible k-points) to 5 s (638 irreducible k-points) on 4 vCPUs (AMD EPYC), summing to 11 s.", "Together these used 4.2 vCPU-hours."]}}